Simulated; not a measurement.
{"formula": "TaAl12", "space_group": "Im-3", "property": "plasma frequency and Fermi velocity", "method": {"name": "r²SCAN", "program": "The DFT code and BoltzTraP2 26.3.1", "known_error": "In our tests on 28 metals, its plasma frequencies missed the measured ones by 13% in the median and were mostly too high, most of all in the magnets Fe and FeSn, at 1.7 and 2.6 times the measured."}, "notes": ["BoltzTraP2 interpolated the bands from 347 irreducible k-points. The sums over the Fermi surface are at 300 K, without spin–orbit coupling. The plasma frequency is Drude's, unscreened. All electrons are taken to have one mean free path λ, which isn't calculated. Correlations that make electrons heavier are left out."], "structure": {"cell": {"a": 7.621}, "sites": [["Ta", "2a", 0, 0, 0], ["Al", "24g", 0, 0.1889, 0.3074]], "relaxed_in": "r²SCAN", "starting_structure": "a calculated one, made by putting other elements into a structure from the Materials Project or the Crystallography Open Database and relaxing it with the learned potential PET-OMat"}, "values": {"plasma_frequency_eV": 3.57, "rms_fermi_velocity_1e5_m_per_s": 3.82, "resistivity_times_mean_free_path_1e-16_ohm_m2": 16.8}, "ground_state": {"method": "r²SCAN", "program": "dft", "energy_above_hull_meV_per_atom": 72, "magnetic_order": "none"}, "notes_on_the_results": {"notes": ["On their own k-mesh, these sums have 0.57 states per eV and atom at the Fermi level."]}, "run_times": {"this_property": ["r²SCAN single point with band energies, 2 runs (13 atoms, 6×6×6 k-mesh): 8 s (bands at 24 k-points) and 9 s (bands at 57 k-points) on 4 vCPUs (AMD EPYC).", "r²SCAN single point with band energies, 5 runs (13 atoms, 6×6×6 k-mesh): from 5 s (bands at 148 k-points) to 10 s (bands at 320 k-points) on 16 vCPUs (AMD EPYC), summing to 40 s.", "BoltzTraP2, band interpolation and Boltzmann transport, 4 runs (13 atoms): from 7 s (5 bands, 24 irreducible k-points) to 10 s (6 bands, 347 irreducible k-points) on 4 vCPUs (AMD EPYC), summing to 36 s.", "Together these used 14 vCPU-minutes."]}}